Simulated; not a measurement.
{"series": "H replaced by X (0.7 per nm², or 1/6 for each (1×1) cell of the unreconstructed face), on Ge(110), with one H on each top Ge atom", "what_changes": "the halogen X", "about": "These values are gathered from the members' own records, and the series may have further members that aren't given here. A pair of members is compared in the methods that have both. The methods disagree on it if two put it in opposite orders, each by more than any stated margin, and it's otherwise too close to tell if one is within that margin. Signs are counted likewise. A percentage is null where the mean size is within the margin. Agreement between methods doesn't show that they're right.", "quantities": [{"quantity": "the mean energy of H(surface) + HX(g) → X(surface) + H₂(g), in eV", "methods_and_checks": ["r²SCAN+rVV10, on the lowest structures that a search on learned potentials and DFT's relaxations found. A mean or a change counts from the starting surface. RPBE, rev-vdW-DF2 and HSE06 are single points on the r²SCAN+rVV10 structures and lattice, and of those only rev-vdW-DF2 has dispersion. The cell keeps the untreated lattice, so a modified layer can be strained. Energies have no zero-point, thermal or spin–orbit terms, and none is a barrier. Against measurements, r²SCAN+rVV10 overbound atoms on metals by a mean 12% of their bonds (28% for halogens), where RPBE erred by 5%, and its shifts of levels were off by 38%. Both missed our marks. No binding energy was checked on a semiconductor."], "members": [{"member": "F", "note": "The added atoms lie on the surface, and break none of its back bonds.", "r²SCAN+rVV10": -0.44, "RPBE": -0.36, "rev-vdW-DF2": -0.46, "HSE06": -0.23}, {"member": "Cl", "note": "The added atoms lie on the surface, and break none of its back bonds.", "r²SCAN+rVV10": -0.74, "RPBE": -0.52, "rev-vdW-DF2": -0.77, "HSE06": -0.52}, {"member": "Br", "note": "The added atoms lie on the surface, and break none of its back bonds.", "r²SCAN+rVV10": -0.91, "RPBE": -0.63, "rev-vdW-DF2": -0.93, "HSE06": -0.67}, {"member": "I", "note": "The added atoms lie on the surface, and break none of its back bonds.", "r²SCAN+rVV10": -1.01, "RPBE": -0.66, "rev-vdW-DF2": -1.01, "HSE06": -0.74}], "agreement": {"margin": 0.03, "all methods": {"on_each_member's_sign": {"agree": 4, "disagree": 0}, "on_each_pair's_order": {"agree": 5, "disagree": 0, "too_close_to_tell": 1}}, "RPBE against r²SCAN+rVV10": {"on_each_member's_sign": {"agree": 4, "disagree": 0}, "on_each_pair's_order": {"agree": 5, "disagree": 0, "too_close_to_tell": 1}, "mean_difference": 0.232, "mean_absolute_difference_as_percent_of_the_mean_size": 30.0, "mean_absolute_difference_in_changes_between_members_as_percent_of_their_mean_size": 46.3}, "rev-vdW-DF2 against r²SCAN+rVV10": {"on_each_member's_sign": {"agree": 4, "disagree": 0}, "on_each_pair's_order": {"agree": 6, "disagree": 0}, "mean_difference": -0.0175, "mean_absolute_difference_as_percent_of_the_mean_size": 2.3, "mean_absolute_difference_in_changes_between_members_as_percent_of_their_mean_size": 4.8}, "HSE06 against r²SCAN+rVV10": {"on_each_member's_sign": {"agree": 4, "disagree": 0}, "on_each_pair's_order": {"agree": 6, "disagree": 0}, "mean_difference": 0.235, "mean_absolute_difference_as_percent_of_the_mean_size": 30.3, "mean_absolute_difference_in_changes_between_members_as_percent_of_their_mean_size": 10.6}}}, {"quantity": "the rise of the vacuum level over the slab's inside, in eV", "methods_and_checks": ["r²SCAN+rVV10, on the lowest structures that a search on learned potentials and DFT's relaxations found. A mean or a change counts from the starting surface. RPBE, rev-vdW-DF2 and HSE06 are single points on the r²SCAN+rVV10 structures and lattice, and of those only rev-vdW-DF2 has dispersion. The cell keeps the untreated lattice, so a modified layer can be strained. Energies have no zero-point, thermal or spin–orbit terms, and none is a barrier. Against measurements, r²SCAN+rVV10 overbound atoms on metals by a mean 12% of their bonds (28% for halogens), where RPBE erred by 5%, and its shifts of levels were off by 38%. Both missed our marks. No binding energy was checked on a semiconductor."], "members": [{"member": "F", "r²SCAN+rVV10": 0.22, "RPBE": 0.21, "rev-vdW-DF2": 0.21, "HSE06": 0.23}, {"member": "Cl", "r²SCAN+rVV10": 0.24, "RPBE": 0.23, "rev-vdW-DF2": 0.24, "HSE06": 0.25}, {"member": "Br", "r²SCAN+rVV10": 0.24, "RPBE": 0.23, "rev-vdW-DF2": 0.23, "HSE06": 0.25}, {"member": "I", "r²SCAN+rVV10": 0.23, "RPBE": 0.22, "rev-vdW-DF2": 0.22, "HSE06": 0.25}], "agreement": {"margin": 0.03, "all methods": {"on_each_member's_sign": {"agree": 4, "disagree": 0}, "on_each_pair's_order": {"agree": 0, "disagree": 0, "too_close_to_tell": 6}}, "RPBE against r²SCAN+rVV10": {"on_each_member's_sign": {"agree": 4, "disagree": 0}, "on_each_pair's_order": {"agree": 0, "disagree": 0, "too_close_to_tell": 6}, "mean_difference": -0.01, "mean_absolute_difference_as_percent_of_the_mean_size": 4.3, "mean_absolute_difference_in_changes_between_members_as_percent_of_their_mean_size": null}, "rev-vdW-DF2 against r²SCAN+rVV10": {"on_each_member's_sign": {"agree": 4, "disagree": 0}, "on_each_pair's_order": {"agree": 0, "disagree": 0, "too_close_to_tell": 6}, "mean_difference": -0.0075, "mean_absolute_difference_as_percent_of_the_mean_size": 3.2, "mean_absolute_difference_in_changes_between_members_as_percent_of_their_mean_size": null}, "HSE06 against r²SCAN+rVV10": {"on_each_member's_sign": {"agree": 4, "disagree": 0}, "on_each_pair's_order": {"agree": 0, "disagree": 0, "too_close_to_tell": 6}, "mean_difference": 0.0125, "mean_absolute_difference_as_percent_of_the_mean_size": 5.4, "mean_absolute_difference_in_changes_between_members_as_percent_of_their_mean_size": null}}}, {"quantity": "the energy to take off GeX(g), in eV", "methods_and_checks": ["r²SCAN+rVV10. Each value is one local removal from the lowest structure that a search found, with ligands from within 5 Å. What stays behind was only relaxed, so a value is an upper bound, and can jump by several eV between members with the atom that was within reach and how well its hole heals. All the methods share those structures, so their agreement doesn't make such a jump a trend in etching. None has been checked against a measurement. RPBE, rev-vdW-DF2 and HSE06 are single points on the r²SCAN+rVV10 structures and lattice, and of those only rev-vdW-DF2 has dispersion. The cell keeps the untreated lattice, so a modified layer can be strained. Energies have no zero-point, thermal or spin–orbit terms, and none is a barrier."], "members": [{"member": "F", "note": "Bonds cut: 3 Ge–Ge, 1 Ge–H and 1 Ge–F. It had none of its 1 ligand, and took 1 from other atoms.", "r²SCAN+rVV10": 4.49, "RPBE": 3.27, "rev-vdW-DF2": 3.82, "HSE06": 4.16}, {"member": "Cl", "note": "Bonds cut: 3 Ge–Ge, 1 Ge–H and 1 Ge–Cl. It had none of its 1 ligand, and took 1 from other atoms.", "r²SCAN+rVV10": 4.57, "RPBE": 3.2, "rev-vdW-DF2": 3.92, "HSE06": 4.17}, {"member": "Br", "note": "Bonds cut: 3 Ge–Ge, 1 Ge–H and 1 Ge–Br. It had none of its 1 ligand, and took 1 from other atoms.", "r²SCAN+rVV10": 4.59, "RPBE": 3.16, "rev-vdW-DF2": 3.93, "HSE06": 4.16}, {"member": "I", "note": "Bonds cut: 3 Ge–Ge. It had 1 of its 1 ligand already. Its own record lists a doubt.", "r²SCAN+rVV10": 4.7, "RPBE": 3.13, "rev-vdW-DF2": 3.93, "HSE06": 4.35}], "agreement": {"margin": 0.03, "all methods": {"on_each_member's_sign": {"agree": 4, "disagree": 0}, "on_each_pair's_order": {"agree": 0, "disagree": 4, "too_close_to_tell": 2}}, "RPBE against r²SCAN+rVV10": {"on_each_member's_sign": {"agree": 4, "disagree": 0}, "on_each_pair's_order": {"agree": 0, "disagree": 4, "too_close_to_tell": 2}, "mean_difference": -1.4, "mean_absolute_difference_as_percent_of_the_mean_size": 30.5, "mean_absolute_difference_in_changes_between_members_as_percent_of_their_mean_size": 170.8}, "rev-vdW-DF2 against r²SCAN+rVV10": {"on_each_member's_sign": {"agree": 4, "disagree": 0}, "on_each_pair's_order": {"agree": 3, "disagree": 0, "too_close_to_tell": 3}, "mean_difference": -0.688, "mean_absolute_difference_as_percent_of_the_mean_size": 15.0, "mean_absolute_difference_in_changes_between_members_as_percent_of_their_mean_size": 56.9}, "HSE06 against r²SCAN+rVV10": {"on_each_member's_sign": {"agree": 4, "disagree": 0}, "on_each_pair's_order": {"agree": 3, "disagree": 0, "too_close_to_tell": 3}, "mean_difference": -0.378, "mean_absolute_difference_as_percent_of_the_mean_size": 8.2, "mean_absolute_difference_in_changes_between_members_as_percent_of_their_mean_size": 53.8}}}]}